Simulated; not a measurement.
{"series": "Sb through openings in monolayer h-BN", "what_changes": "the opening", "about": "These values are gathered from the members' own records, and the series may have further members that aren't given here. A pair of members is compared in the methods that have both. The methods disagree on it if two put it in opposite orders, each by more than any stated margin, and it's otherwise too close to tell if one is within that margin. Signs are counted likewise. A percentage is null where the mean size is within the margin. Agreement between methods doesn't show that they're right.", "quantities": [{"quantity": "the barrier for one neutral atom to pass through, from where it lands on the upper face (0 where it falls into the opening; a low one can hide a deep trap, as it leaves out the energy to get away), in eV", "methods_and_checks": ["Plane-wave PAW DFT in our DFT code, on a neutral, free-standing sheet. r²SCAN+rVV10 (in TaS₂ and NbS₂, rev-vdW-DF2) relaxed the minima and paths, which the learned potential PET-MAD-S 1.6 proposed, and the other functionals are single points at its structures. The barriers are unchecked, as we found no measured one for a metal's passage through a known opening. Against related measurements, mostly on supported sheets or bulk crystals, r²SCAN+rVV10 missed two of our marks. Taking a top under the free atom's energy plus 0.3 eV as passable, it gave 4 of 5 reported outcomes (3 of them inferred with DFT's help), but not the only one that was blocked, Au at bilayer silica. For K on graphene it gave a binding 46% (0.46 eV) stronger, and a height just over 7% lower, than those on graphite, against marks of 25% and 7%. It met our marks on 6 bond lengths in graphene's holes (1.2% off on average; 4 are EXAFS fits of N-doped carbon powders) and on adatoms' sites and magnetism (5 of 6 right, but not Co's site). The search can miss a lower path or minimum. A second one, with other random starts and twice the effort, moved 5 of 58 random cases' barriers by over 0.1 eV: one down by 0.4 eV (53%), and four up by 8 to 14%. Another learned potential led DFT to a barrier over 0.1 eV lower in 2 of 27 (by 4 to 5%), and to such a deeper minimum in 1 of 28 (by 7% of its binding). Cells about twice as large moved 10 barriers by 0.05 eV on average (1.5% of their mean, but 45% of the smallest), and their binding energies by up to 7%, though the cases that depend most on the k-mesh weren't among them. In 4 cases VASP, on the same structures, differed by up to 0.02 eV in the barrier (at most 8%) and up to 0.13 eV in the binding energy (29% of that one)."], "members": [{"member": "a 21.8° tilt boundary of pentagons and heptagons, with B–B bonds", "r²SCAN+rVV10": 6.15, "HSE06+rVV10": 6.28, "rev-vdW-DF2": 5.91, "RPBE": 5.75}, {"member": "a 21.8° tilt boundary of pentagons and heptagons, with N–N bonds", "r²SCAN+rVV10": 4.11, "HSE06+rVV10": 4.21, "rev-vdW-DF2": 3.97, "RPBE": 3.71}, {"member": "no defect", "note": "In r²SCAN+rVV10 the cell's moment is 3 μB at the upper landing and 1 at the top, so the barrier assumes that the spin changes freely on the way.", "r²SCAN+rVV10": 9.95, "HSE06+rVV10": 10.11, "rev-vdW-DF2": 9.3, "RPBE": 9.2}, {"member": "a single B vacancy", "note": "In r²SCAN+rVV10 the opening holds the atom 8.0 eV more tightly than the perfect sheet does, so getting away costs more than passing. The top is a crossing of two electronic states, and not a smooth saddle. Other functionals would put that crossing elsewhere, so their single points there are probably too low.", "r²SCAN+rVV10": 6.55, "HSE06+rVV10": 6.55, "rev-vdW-DF2": 6.22, "RPBE": 6.15}, {"member": "a single B vacancy whose 3 rim atoms are replaced by O", "note": "In r²SCAN+rVV10 the cell's moment is 3 μB at the upper landing and 1 at the top, so the barrier assumes that the spin changes freely on the way.", "r²SCAN+rVV10": 5.35, "HSE06+rVV10": 5.32, "rev-vdW-DF2": 4.84, "RPBE": 5.05}, {"member": "a single N vacancy", "r²SCAN+rVV10": 6.63, "HSE06+rVV10": 6.44, "rev-vdW-DF2": 6.4, "RPBE": 6.57}, {"member": "a divacancy", "note": "In r²SCAN+rVV10 the opening holds the atom 5.6 eV more tightly than the perfect sheet does, so getting away costs more than passing.", "r²SCAN+rVV10": 1.47, "HSE06+rVV10": 1.37, "rev-vdW-DF2": 1.49, "RPBE": 1.54}, {"member": "a four-atom hole (one B and its three neighbours)", "r²SCAN+rVV10": 2.52, "HSE06+rVV10": 2.59, "rev-vdW-DF2": 2.57, "RPBE": 2.66}, {"member": "a four-atom hole (one N and its three neighbours)", "note": "In r²SCAN+rVV10 the cell's moment is 1 μB at the upper landing and 3 at the top, so the barrier assumes that the spin changes freely on the way. In r²SCAN+rVV10 the opening holds the atom 6.7 eV more tightly than the perfect sheet does, so getting away costs more than passing. The top is a crossing of two electronic states, and not a smooth saddle. Other functionals would put that crossing elsewhere, so their single points there are probably too low.", "r²SCAN+rVV10": 0.07, "HSE06+rVV10": 0.07, "rev-vdW-DF2": 0.11, "RPBE": 0.17}, {"member": "a four-atom hole (one N and its three neighbours) whose 6 rim atoms are replaced by O", "note": "In r²SCAN+rVV10 the cell's moment is 3 μB at the upper landing and 1 at the top, so the barrier assumes that the spin changes freely on the way.", "r²SCAN+rVV10": 2.47, "HSE06+rVV10": 2.41, "rev-vdW-DF2": 2.18, "RPBE": 2.84}, {"member": "a four-atom hole (one N and its three neighbours) whose 6 rim atoms each carry one H", "note": "In r²SCAN+rVV10 the cell's moment is 3 μB at the upper landing and 1 at the top, so the barrier assumes that the spin changes freely on the way.", "r²SCAN+rVV10": 2.53, "HSE06+rVV10": 2.5, "rev-vdW-DF2": 2.21, "RPBE": 2.56}, {"member": "a six-atom hole (one ring)", "note": "From above the atom relaxes as far as it does from below, so no barrier was found on the way in. What holds it back is the depth of its minimum. In r²SCAN+rVV10 the opening holds the atom 4.8 eV more tightly than the perfect sheet does, so getting away costs more than passing.", "r²SCAN+rVV10": 0.0}, {"member": "a six-atom hole (one ring) whose 6 rim atoms each carry one H", "note": "In r²SCAN+rVV10 the cell's moment is 3 μB at the upper landing and 1 at the top, so the barrier assumes that the spin changes freely on the way.", "r²SCAN+rVV10": 1.89, "HSE06+rVV10": 1.85, "rev-vdW-DF2": 1.58, "RPBE": 1.83}], "agreement": {"margin": 0.1, "all methods": {"on_each_member's_sign": {"agree": 11, "disagree": 0, "too_close_to_tell": 1}, "on_each_pair's_order": {"agree": 61, "disagree": 2, "too_close_to_tell": 3}}, "HSE06+rVV10 against r²SCAN+rVV10": {"on_each_member's_sign": {"agree": 11, "disagree": 0, "too_close_to_tell": 1}, "on_each_pair's_order": {"agree": 62, "disagree": 0, "too_close_to_tell": 4}, "mean_difference": 0.000833, "mean_absolute_difference_as_percent_of_the_mean_size": 1.8, "mean_absolute_difference_in_changes_between_members_as_percent_of_their_mean_size": 3.6}, "rev-vdW-DF2 against r²SCAN+rVV10": {"on_each_member's_sign": {"agree": 11, "disagree": 0, "too_close_to_tell": 1}, "on_each_pair's_order": {"agree": 61, "disagree": 0, "too_close_to_tell": 5}, "mean_difference": -0.242, "mean_absolute_difference_as_percent_of_the_mean_size": 6.3, "mean_absolute_difference_in_changes_between_members_as_percent_of_their_mean_size": 7.5}, "RPBE against r²SCAN+rVV10": {"on_each_member's_sign": {"agree": 11, "disagree": 0, "too_close_to_tell": 1}, "on_each_pair's_order": {"agree": 62, "disagree": 0, "too_close_to_tell": 4}, "mean_difference": -0.138, "mean_absolute_difference_as_percent_of_the_mean_size": 6.2, "mean_absolute_difference_in_changes_between_members_as_percent_of_their_mean_size": 11.1}}}, {"quantity": "the atom's binding energy in the deepest minimum that was found at the opening with the sheet's atoms in their places, from the free atom (positive where it binds), in eV", "methods_and_checks": ["Plane-wave PAW DFT in our DFT code, on a neutral, free-standing sheet. r²SCAN+rVV10 (in TaS₂ and NbS₂, rev-vdW-DF2) relaxed the minima and paths, which the learned potential PET-MAD-S 1.6 proposed, and the other functionals are single points at its structures. The barriers are unchecked, as we found no measured one for a metal's passage through a known opening. Against related measurements, mostly on supported sheets or bulk crystals, r²SCAN+rVV10 missed two of our marks. Taking a top under the free atom's energy plus 0.3 eV as passable, it gave 4 of 5 reported outcomes (3 of them inferred with DFT's help), but not the only one that was blocked, Au at bilayer silica. For K on graphene it gave a binding 46% (0.46 eV) stronger, and a height just over 7% lower, than those on graphite, against marks of 25% and 7%. It met our marks on 6 bond lengths in graphene's holes (1.2% off on average; 4 are EXAFS fits of N-doped carbon powders) and on adatoms' sites and magnetism (5 of 6 right, but not Co's site). The search can miss a lower path or minimum. A second one, with other random starts and twice the effort, moved 5 of 58 random cases' barriers by over 0.1 eV: one down by 0.4 eV (53%), and four up by 8 to 14%. Another learned potential led DFT to a barrier over 0.1 eV lower in 2 of 27 (by 4 to 5%), and to such a deeper minimum in 1 of 28 (by 7% of its binding). Cells about twice as large moved 10 barriers by 0.05 eV on average (1.5% of their mean, but 45% of the smallest), and their binding energies by up to 7%, though the cases that depend most on the k-mesh weren't among them. In 4 cases VASP, on the same structures, differed by up to 0.02 eV in the barrier (at most 8%) and up to 0.13 eV in the binding energy (29% of that one)."], "members": [{"member": "a 21.8° tilt boundary of pentagons and heptagons, with B–B bonds", "r²SCAN+rVV10": 0.38, "HSE06+rVV10": 0.32, "rev-vdW-DF2": 0.53, "RPBE": 0.08}, {"member": "a 21.8° tilt boundary of pentagons and heptagons, with N–N bonds", "r²SCAN+rVV10": 1.01, "HSE06+rVV10": 0.84, "rev-vdW-DF2": 1.15, "RPBE": 0.77}, {"member": "no defect", "r²SCAN+rVV10": 0.16, "HSE06+rVV10": 0.17, "rev-vdW-DF2": 0.17, "RPBE": -0.11}, {"member": "a single B vacancy", "note": "The top is a crossing of two electronic states, and not a smooth saddle. Other functionals would put that crossing elsewhere, so their single points there are probably too low.", "r²SCAN+rVV10": 8.17, "HSE06+rVV10": 8.63, "rev-vdW-DF2": 8.39, "RPBE": 7.52}, {"member": "a single B vacancy whose 3 rim atoms are replaced by O", "r²SCAN+rVV10": 0.19, "HSE06+rVV10": 0.19, "rev-vdW-DF2": 0.19, "RPBE": -0.11}, {"member": "a single N vacancy", "r²SCAN+rVV10": 4.3, "HSE06+rVV10": 4.55, "rev-vdW-DF2": 4.3, "RPBE": 3.57}, {"member": "a divacancy", "r²SCAN+rVV10": 5.79, "HSE06+rVV10": 6.07, "rev-vdW-DF2": 5.75, "RPBE": 4.88}, {"member": "a four-atom hole (one B and its three neighbours)", "r²SCAN+rVV10": 1.77, "HSE06+rVV10": 1.85, "rev-vdW-DF2": 1.71, "RPBE": 1.01}, {"member": "a four-atom hole (one N and its three neighbours)", "note": "The top is a crossing of two electronic states, and not a smooth saddle. Other functionals would put that crossing elsewhere, so their single points there are probably too low.", "r²SCAN+rVV10": 6.88, "HSE06+rVV10": 6.96, "rev-vdW-DF2": 5.8, "RPBE": 4.63}, {"member": "a four-atom hole (one N and its three neighbours) whose 6 rim atoms are replaced by O", "r²SCAN+rVV10": 0.21, "HSE06+rVV10": 0.21, "rev-vdW-DF2": 0.21, "RPBE": -0.12}, {"member": "a four-atom hole (one N and its three neighbours) whose 6 rim atoms each carry one H", "r²SCAN+rVV10": 0.23, "HSE06+rVV10": 0.23, "rev-vdW-DF2": 0.24, "RPBE": -0.09}, {"member": "a six-atom hole (one ring)", "r²SCAN+rVV10": 4.92, "HSE06+rVV10": 5.0, "rev-vdW-DF2": 5.02, "RPBE": 4.28}, {"member": "a six-atom hole (one ring) whose 6 rim atoms each carry one H", "note": "In r²SCAN+rVV10 a minimum with an atom of the sheet out of its place lies 0.18 eV deeper.", "r²SCAN+rVV10": 0.2, "HSE06+rVV10": 0.2, "rev-vdW-DF2": 0.2, "RPBE": -0.11}], "agreement": {"margin": 0.1, "all methods": {"on_each_member's_sign": {"agree": 7, "disagree": 4, "too_close_to_tell": 2}, "on_each_pair's_order": {"agree": 66, "disagree": 1, "too_close_to_tell": 11}}, "HSE06+rVV10 against r²SCAN+rVV10": {"on_each_member's_sign": {"agree": 13, "disagree": 0}, "on_each_pair's_order": {"agree": 67, "disagree": 0, "too_close_to_tell": 11}, "mean_difference": 0.0777, "mean_absolute_difference_as_percent_of_the_mean_size": 4.3, "mean_absolute_difference_in_changes_between_members_as_percent_of_their_mean_size": 5.5}, "rev-vdW-DF2 against r²SCAN+rVV10": {"on_each_member's_sign": {"agree": 13, "disagree": 0}, "on_each_pair's_order": {"agree": 67, "disagree": 0, "too_close_to_tell": 11}, "mean_difference": -0.0423, "mean_absolute_difference_as_percent_of_the_mean_size": 5.3, "mean_absolute_difference_in_changes_between_members_as_percent_of_their_mean_size": 7.8}, "RPBE against r²SCAN+rVV10": {"on_each_member's_sign": {"agree": 7, "disagree": 4, "too_close_to_tell": 2}, "on_each_pair's_order": {"agree": 67, "disagree": 1, "too_close_to_tell": 10}, "mean_difference": -0.616, "mean_absolute_difference_as_percent_of_the_mean_size": 23.4, "mean_absolute_difference_in_changes_between_members_as_percent_of_their_mean_size": 15.2}}}]}